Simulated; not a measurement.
{"compound": "Cu2(C8H18Si2)2(C2O4)", "formula": "C18H36Cu2O4Si4", "g_per_mol": 555.9, "ligands_with_charges_guessed_from_their_bond_lengths": {"C8H18Si2": "C[Si](C)(C)C#C[Si](C)(C)C, bound by 2 C", "C2O4": "O=C([O-])C(=O)[O-], bound by 4 O to 2 metal atoms"}, "crystal": "The start is a measured structure (at 133 K, Köhler et al., 2003, doi:10.1021/om0303653; COD 4062216). As it's used here, it's in C2/c and is made of molecules, with 2 C18H36Cu2O4Si4 in a primitive cell.", "method": "Plane-wave PAW DFT in VASP 6.6.1, at 520 eV, without spin–orbit coupling. rev-vdW-DF2 relaxed the crystal, with its cell and in its starting symmetry unless a mode at Γ proved clearly unstable, and the free molecule. r²SCAN-D4, r²SCAN+rVV10 and, in all but the dearest crystals, PBE0-D4 are single points on those structures. The compound is taken to stay this crystal and to evaporate whole: melting, other crystal forms, the loss of a ligand and decomposition weren't calculated, so a value doesn't show that it can be sublimed. Each molecule is in a cube that keeps it over 9 Å from its images, with a dipole correction. The crystal's k-mesh is 2×2×1 for its energies, in a primitive cell of 9.0×9.0×18.5 Å, and repeats over at least 10.5 Å for its relaxation. PBE0's exact exchange is cut off at 7 Å in both phases. No larger or smaller molecule was tried in the vapour. Its vibrations weren't calculated, so it has no vapour pressure, and the crystal's stability is untested.", "known_errors": ["In a check against measurements, rev-vdW-DF2 met our marks for enthalpies and temperatures, but missed our mark for changes between like compounds. They're mostly halides, carbonyls, cyclopentadienyls and β-diketonates, with no amide or alkoxide. Some vibrations, single points and gases' shapes were redone after its first scores.", "On 69 measured crystals the enthalpy's mean error was 13% in rev-vdW-DF2, 13% in r²SCAN-D4, 19% in r²SCAN+rVV10 and 11% in PBE0-D4, with biases of +8%, +3%, +17% and +3%. Part of that is the measurements', as two of one compound differ by 13% on average, in the 39 that have several. In rev-vdW-DF2 the change between 92 like pairs was off by 14 kJ/mol (81% of its mean size), with the right sign in 40 of the 53 changes of 10 kJ/mol or more.", "On 29, the kelvins at which a measured pressure is reached were off by 8%, 12%, 8% and 12%, in that order of methods, and the pressures by a mean 1.0, 1.6, 1.0 and 1.7 powers of ten. For the 16 metal-organics, hypothetical packings included, log10 of the calculated pressure over the measured one averaged +1.2, +1.9, +0.1 and +2.4, and 9 M(acac)3's entropies of sublimation were 12 to 20% too high, which r²SCAN+rVV10's high enthalpies offset.", "Hypothetical packings were off by 24% in 25 enthalpies and 15% in 6 temperatures, in rev-vdW-DF2. The worst temperature, ZrBr4's, was off by -44%.", "A second DFT program, our DFT code, repeated 44 early crystals' static energies on the same structures. It differed by a mean 1.5% in r²SCAN+rVV10, but was always lower in rev-vdW-DF2: by 4 to 7% for compounds with carbon, and by up to 18% for halides.", "In small crystals, 680 eV (six tested) or finer grids (five) moved the static energies by 0.6% at most. Another 3 Å on the least vacuum and the mesh's least repeat (eleven) moved them by up to 0.3%, or 2% in SbI3. A larger cell for the vibrations moved six crystals' entropies by up to 1.6%, and their lowest optical modes by up to 7%, but in 39 whose first cell had forces of over 0.04 eV/Å it moved the entropy by up to 6%, and in 17 of those a low mode by 10 to 58%. ", "For a random 30 early molecules of over 35 atoms, a longer search of the gas's shapes, from another seed, gained at most 0.6 kJ/mol (0.3% of the static energy). "], "spin": {"net_unpaired_electrons": "0", "about": "No other spin of the crystal's own molecule was calculated."}, "sublimation": [{"change": "Cu2(C8H18Si2)2(C2O4), crystal → Cu2(C8H18Si2)2(C2O4), gas", "static_energy_kJ_per_mol": {"rev-vdW-DF2": 182.5, "r²SCAN-D4": 170.1, "r²SCAN+rVV10": 186.0, "PBE0-D4": 172.5, "range": "15.9 kJ/mol, 9% of their mean size"}, "enthalpy_at_298_K_kJ_per_mol_guessed_as_2RT_less": {"rev-vdW-DF2": 177.5, "r²SCAN-D4": 165.2, "r²SCAN+rVV10": 181.0, "PBE0-D4": 167.6, "range": "15.8 kJ/mol, 9% of their mean size"}}], "parts_of_the_first_static_energy_kJ_per_mol": {"parting_the_rigid_molecules_in_rev-vdW-DF2": 191.5, "their_relaxing_in_the_gas_in_rev-vdW-DF2": -9.1, "the_D4_term_of_r²SCAN-D4": 118.7, "the_D4_term_of_PBE0-D4": 202.1}, "in_rev-vdW-DF2": {"mean_bonds_Å": {"measured": {"Cu–O": 1.997, "Cu–C": 1.979}, "relaxed_crystal": {"Cu–O": 2.002, "Cu–C": 1.961}, "gas": {"Cu–O": 1.986, "Cu–C": 1.95}}, "crystal": {"density_g_per_cm3": 1.407, "short_contacts_between_molecules_Å": {"O···H": 2.52, "H···H": 2.27, "C···C": 3.45, "Cu···C": 3.45}, "space_group": "C2/c", "hall_symbol": "-C 2yc", "cell_Å_and_degrees": [15.357, 9.404, 18.477, 90.0, 100.356, 90.0], "fractional_sites": "Cu 0.6539 0.0253 0.5853; Si 0.6893 0.1086 0.7590; Si 0.8731 0.0338 0.5718; O 0.5261 0.0211 0.5961; O 0.6073 0.9992 0.4783; C 0.4766 0.0062 0.5338; C 0.7376 0.0644 0.6761; C 0.7811 0.0457 0.6248; C 0.7805 0.1553 0.8373; C 0.6148 0.2648 0.7303; C 0.6271 0.9491 0.7827; C 0.8401 0.1346 0.4836; C 0.4736 0.6151 0.6299; C 0.3915 0.3418 0.5512; H 0.8253 0.0643 0.8519; H 0.7514 0.1823 0.8860; H 0.3198 0.7467 0.8245; H 0.1524 0.8533 0.7117; H 0.5849 0.3038 0.7764; H 0.5613 0.2341 0.6849; H 0.6724 0.8601 0.8014; H 0.5783 0.9135 0.7350; H 0.5916 0.9760 0.8277; H 0.7771 0.0953 0.4518; H 0.3914 0.6242 0.4490; H 0.3325 0.7486 0.4948; H 0.4943 0.5555 0.6815; H 0.4608 0.7261 0.6441; H 0.5296 0.6153 0.6001; H 0.3318 0.2940 0.5181; H 0.4104 0.2767 0.6010; H 0.4451 0.3327 0.5189"}, "gas": {"Cu2(C8H18Si2)2(C2O4)": {"search": "The learned potential OrbMol-v2 relaxed 32 shaken starts, with any groups turned, and no other isomer tried. DFT relaxed the shape that it has in the crystal's start, and the potential's lowest. They ended within 0.3 kJ/mol.", "ligand_atoms_at_bonding_distance": "Cu has 2 C and 2 O (×2)", "dipole_D": 0.0, "structure_Å": "Cu -0.698 1.653 -1.858; Cu 0.698 -1.653 1.858; Si 0.983 3.959 -3.546; Si -3.589 2.207 -3.386; Si -0.983 -3.959 3.546; Si 3.589 -2.207 3.386; O 0.959 1.208 -0.857; O -1.570 0.239 -0.769; O 1.570 -0.239 0.769; O -0.959 -1.208 0.857; C 0.727 0.278 -0.025; C -0.727 -0.278 0.025; C -0.606 3.059 -3.205; C -1.788 2.606 -3.164; C 0.606 -3.059 3.205; C 1.788 -2.606 3.164; C 0.660 5.224 -4.897; C 1.513 4.779 -1.947; C 2.242 2.680 -4.087; C -4.432 2.500 -1.738; C -4.276 3.333 -4.724; C -3.703 0.402 -3.878; C -0.660 -5.224 4.897; C -1.513 -4.779 1.947; C -2.242 -2.680 4.087; C 4.432 -2.500 1.738; C 3.703 -0.402 3.878; C 4.276 -3.333 4.724; H 0.313 4.738 -5.822; H 1.580 5.784 -5.132; H -0.108 5.949 -4.586; H 0.752 5.487 -1.585; H 2.454 5.334 -2.090; H 1.678 4.019 -1.166; H 1.913 2.148 -4.992; H 2.400 1.940 -3.287; H 3.210 3.160 -4.307; H -3.999 1.844 -0.968; H -5.510 2.282 -1.811; H -4.318 3.544 -1.408; H -3.751 3.181 -5.679; H -4.172 4.392 -4.444; H -5.347 3.130 -4.890; H -3.277 -0.235 -3.088; H -3.158 0.204 -4.814; H -4.754 0.108 -4.028; H -0.313 -4.738 5.822; H -1.580 -5.784 5.132; H 0.108 -5.949 4.586; H -0.752 -5.487 1.585; H -2.454 -5.334 2.090; H -1.678 -4.019 1.166; H -1.913 -2.148 4.992; H -2.400 -1.940 3.287; H -3.210 -3.160 4.307; H 3.999 -1.844 0.968; H 5.510 -2.282 1.811; H 4.318 -3.544 1.408; H 3.277 0.235 3.088; H 3.158 -0.204 4.814; H 4.754 -0.108 4.028; H 3.751 -3.181 5.679; H 4.172 -4.392 4.444; H 5.347 -3.130 4.890"}}}, "run_times": ["r²SCAN single point on a molecule, to choose its spin, in VASP (64 atoms): 164 s on 16 vCPUs (AMD EPYC).", "rev-vdW-DF2 relaxation of a crystal and its cell in VASP (128 atoms): 2,131 s on 16 vCPUs (AMD EPYC).", "single points on a crystal, up to r²SCAN+rVV10, in VASP (128 atoms): 871 s on 16 vCPUs (AMD EPYC).", "single points on a crystal, up to PBE0, in VASP (128 atoms): 6,965 s on 16 vCPUs (AMD EPYC).", "rev-vdW-DF2 single point on a molecule in its crystal's shape, in VASP (64 atoms): 314 s on 16 vCPUs (AMD EPYC).", "a search of a molecule's shapes, with the learned potential OrbMol-v2 (64 atoms): 161 s on 8 vCPUs (Intel Xeon).", "rev-vdW-DF2 relaxation of a molecule in VASP, 2 runs (64 atoms): 1,971 to 2,660 s each on 16 vCPUs (AMD EPYC).", "single points on a molecule, up to r²SCAN+rVV10, in VASP (64 atoms): 1,530 s on 16 vCPUs (AMD EPYC).", "single points on a molecule, up to PBE0, in VASP (64 atoms): 1,411 s on 16 vCPUs (AMD EPYC)."]}